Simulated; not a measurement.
{"series": "Ions by the loss of X from SiBr3X, in the gas", "what_changes": "the ligand X", "about": "These values are gathered from the members' own records, and the series may have further members that aren't given here. A pair of members is compared in the methods that have both. The methods disagree on it if two put it in opposite orders, each by more than any stated margin, and it's otherwise too close to tell if one is within that margin. Signs are counted likewise. A percentage is null where the mean size is within the margin. Agreement between methods doesn't show that they're right.", "quantities": [{"quantity": "the threshold at 0 K of dissociative attachment, with the electron on what is lost, in eV", "methods_and_checks": ["A threshold is the least energy that an electron has to bring for the parts at rest, with no barrier or resonance calculated, and a negative one means that the step gives out energy. Single points in PySCF, in a triple-zeta basis with diffuse functions (quadruple zeta for CCSD(T)), on ωB97X-D3(BJ) structures, with a shared spin–orbit shift and, unless the value is vertical, zero-point energy. A member may never have been made. Each ion has the lowest form that any start reached. Other isomers weren't searched for, and may lie lower. Thresholds of attachment aren't checked against measurements."], "members": [{"member": "e⁻ + SiHBr3 → SiBr3 + H⁻ (X = H)", "ωB97M-V": 2.99, "PBE0-D3(BJ)": 2.93, "r²SCAN-D4": 2.83, "B2GP-PLYP-D3(BJ)": 3.12, "CCSD(T)": 3.04}, {"member": "e⁻ + SiMeBr3 → SiBr3 + CH3⁻ (X = Me)", "ωB97M-V": 3.85, "PBE0-D3(BJ)": 3.77, "r²SCAN-D4": 3.63, "B2GP-PLYP-D3(BJ)": 3.8, "CCSD(T)": 3.8}, {"member": "e⁻ + SiFBr3 → SiBr3 + F⁻ (X = F)", "ωB97M-V": 3.09, "PBE0-D3(BJ)": 2.9, "r²SCAN-D4": 2.93, "B2GP-PLYP-D3(BJ)": 2.96, "CCSD(T)": 3.11}, {"member": "e⁻ + SiClBr3 → SiBr3 + Cl⁻ (X = Cl)", "ωB97M-V": 0.98, "PBE0-D3(BJ)": 0.86, "r²SCAN-D4": 0.78, "B2GP-PLYP-D3(BJ)": 0.91, "CCSD(T)": 0.97}, {"member": "e⁻ + SiBr4 → SiBr3 + Br⁻ (X = Br)", "ωB97M-V": 0.52, "PBE0-D3(BJ)": 0.42, "r²SCAN-D4": 0.32, "B2GP-PLYP-D3(BJ)": 0.48, "CCSD(T)": 0.48}, {"member": "e⁻ + SiBr3I → SiBr3 + I⁻ (X = I)", "ωB97M-V": 0.01, "PBE0-D3(BJ)": -0.05, "r²SCAN-D4": -0.18, "B2GP-PLYP-D3(BJ)": 0.03, "CCSD(T)": -0.02}], "agreement": {"margin": 0.05, "all methods": {"on_each_member's_sign": {"agree": 5, "disagree": 0, "too_close_to_tell": 1}, "on_each_pair's_order": {"agree": 14, "disagree": 1}}, "PBE0-D3(BJ) against ωB97M-V": {"on_each_member's_sign": {"agree": 5, "disagree": 0, "too_close_to_tell": 1}, "on_each_pair's_order": {"agree": 14, "disagree": 0, "too_close_to_tell": 1}, "mean_difference": -0.102, "mean_absolute_difference_as_percent_of_the_mean_size": 5.3, "mean_absolute_difference_in_changes_between_members_as_percent_of_their_mean_size": 2.9}, "r²SCAN-D4 against ωB97M-V": {"on_each_member's_sign": {"agree": 5, "disagree": 0, "too_close_to_tell": 1}, "on_each_pair's_order": {"agree": 15, "disagree": 0}, "mean_difference": -0.188, "mean_absolute_difference_as_percent_of_the_mean_size": 9.9, "mean_absolute_difference_in_changes_between_members_as_percent_of_their_mean_size": 1.5}, "B2GP-PLYP-D3(BJ) against ωB97M-V": {"on_each_member's_sign": {"agree": 5, "disagree": 0, "too_close_to_tell": 1}, "on_each_pair's_order": {"agree": 14, "disagree": 1}, "mean_difference": -0.0233, "mean_absolute_difference_as_percent_of_the_mean_size": 3.8, "mean_absolute_difference_in_changes_between_members_as_percent_of_their_mean_size": 5.5}, "CCSD(T) against ωB97M-V": {"on_each_member's_sign": {"agree": 5, "disagree": 0, "too_close_to_tell": 1}, "on_each_pair's_order": {"agree": 15, "disagree": 0}, "mean_difference": -0.01, "mean_absolute_difference_as_percent_of_the_mean_size": 1.7, "mean_absolute_difference_in_changes_between_members_as_percent_of_their_mean_size": 2.4}}}, {"quantity": "the threshold at 0 K of dissociative ionisation, in eV", "methods_and_checks": ["A threshold is the least energy that an electron has to bring for the parts at rest, with no barrier or resonance calculated, and a negative one means that the step gives out energy. Single points in PySCF, in a triple-zeta basis with diffuse functions (quadruple zeta for CCSD(T)), on ωB97X-D3(BJ) structures, with a shared spin–orbit shift and, unless the value is vertical, zero-point energy. A member may never have been made. Each ion has the lowest form that any start reached. Other isomers weren't searched for, and may lie lower. The check that follows covers only the members that are marked as within it. On 16 measured thresholds of dissociative ionisation (of halomethanes, three hydrides and three carbonyls), ωB97M-V is off by a mean of 0.25 eV (2.1%), which passes the limit of 3% that was set beforehand, as do its trends."], "members": [{"member": "e⁻ + SiHBr3 → SiBr3⁺ + H + 2 e⁻ (X = H)", "ωB97M-V": 11.29, "PBE0-D3(BJ)": 11.2, "r²SCAN-D4": 11.22, "B2GP-PLYP-D3(BJ)": 11.19, "CCSD(T)": 11.34}, {"member": "e⁻ + SiMeBr3 → SiBr3⁺ + CH3 + 2 e⁻ (X = Me)", "ωB97M-V": 11.44, "PBE0-D3(BJ)": 11.37, "r²SCAN-D4": 11.2, "B2GP-PLYP-D3(BJ)": 11.32, "CCSD(T)": 11.43}, {"member": "e⁻ + SiFBr3 → SiBr3⁺ + F + 2 e⁻ (X = F)", "ωB97M-V": 13.96, "PBE0-D3(BJ)": 13.8, "r²SCAN-D4": 13.93, "B2GP-PLYP-D3(BJ)": 13.88, "CCSD(T)": 14.03}, {"member": "e⁻ + SiClBr3 → SiBr3⁺ + Cl + 2 e⁻ (X = Cl)", "ωB97M-V": 12.1, "PBE0-D3(BJ)": 12.06, "r²SCAN-D4": 12.06, "B2GP-PLYP-D3(BJ)": 11.99, "CCSD(T)": 12.08}, {"member": "e⁻ + SiBr4 → SiBr3⁺ + Br + 2 e⁻ (X = Br)", "ωB97M-V": 11.29, "PBE0-D3(BJ)": 11.36, "r²SCAN-D4": 11.36, "B2GP-PLYP-D3(BJ)": 11.28, "CCSD(T)": 11.32}, {"member": "e⁻ + SiBr3I → SiBr3⁺ + I + 2 e⁻ (X = I)", "ωB97M-V": 10.47, "PBE0-D3(BJ)": 10.6, "r²SCAN-D4": 10.53, "B2GP-PLYP-D3(BJ)": 10.51, "CCSD(T)": 10.5}], "agreement": {"margin": 0.05, "all methods": {"on_each_member's_sign": {"agree": 6, "disagree": 0}, "on_each_pair's_order": {"agree": 12, "disagree": 1, "too_close_to_tell": 2}}, "PBE0-D3(BJ) against ωB97M-V": {"on_each_member's_sign": {"agree": 6, "disagree": 0}, "on_each_pair's_order": {"agree": 13, "disagree": 0, "too_close_to_tell": 2}, "mean_difference": -0.0267, "mean_absolute_difference_as_percent_of_the_mean_size": 0.8, "mean_absolute_difference_in_changes_between_members_as_percent_of_their_mean_size": 9.8}, "r²SCAN-D4 against ωB97M-V": {"on_each_member's_sign": {"agree": 6, "disagree": 0}, "on_each_pair's_order": {"agree": 12, "disagree": 1, "too_close_to_tell": 2}, "mean_difference": -0.0417, "mean_absolute_difference_as_percent_of_the_mean_size": 0.7, "mean_absolute_difference_in_changes_between_members_as_percent_of_their_mean_size": 9.7}, "B2GP-PLYP-D3(BJ) against ωB97M-V": {"on_each_member's_sign": {"agree": 6, "disagree": 0}, "on_each_pair's_order": {"agree": 13, "disagree": 0, "too_close_to_tell": 2}, "mean_difference": -0.0633, "mean_absolute_difference_as_percent_of_the_mean_size": 0.7, "mean_absolute_difference_in_changes_between_members_as_percent_of_their_mean_size": 5.6}, "CCSD(T) against ωB97M-V": {"on_each_member's_sign": {"agree": 6, "disagree": 0}, "on_each_pair's_order": {"agree": 14, "disagree": 0, "too_close_to_tell": 1}, "mean_difference": 0.025, "mean_absolute_difference_as_percent_of_the_mean_size": 0.3, "mean_absolute_difference_in_changes_between_members_as_percent_of_their_mean_size": 3.1}}}, {"quantity": "the threshold at 0 K of dissociative attachment, with the electron on what remains, in eV", "methods_and_checks": ["A threshold is the least energy that an electron has to bring for the parts at rest, with no barrier or resonance calculated, and a negative one means that the step gives out energy. Single points in PySCF, in a triple-zeta basis with diffuse functions (quadruple zeta for CCSD(T)), on ωB97X-D3(BJ) structures, with a shared spin–orbit shift and, unless the value is vertical, zero-point energy. A member may never have been made. Each ion has the lowest form that any start reached. Other isomers weren't searched for, and may lie lower. Thresholds of attachment aren't checked against measurements."], "members": [{"member": "e⁻ + SiHBr3 → SiBr3⁻ + H (X = H)", "ωB97M-V": 0.55, "PBE0-D3(BJ)": 0.53, "r²SCAN-D4": 0.61, "B2GP-PLYP-D3(BJ)": 0.58, "CCSD(T)": 0.64}, {"member": "e⁻ + SiMeBr3 → SiBr3⁻ + CH3 (X = Me)", "ωB97M-V": 0.7, "PBE0-D3(BJ)": 0.7, "r²SCAN-D4": 0.6, "B2GP-PLYP-D3(BJ)": 0.71, "CCSD(T)": 0.73}, {"member": "e⁻ + SiFBr3 → SiBr3⁻ + F (X = F)", "ωB97M-V": 3.22, "PBE0-D3(BJ)": 3.13, "r²SCAN-D4": 3.32, "B2GP-PLYP-D3(BJ)": 3.27, "CCSD(T)": 3.33}, {"member": "e⁻ + SiClBr3 → SiBr3⁻ + Cl (X = Cl)", "ωB97M-V": 1.35, "PBE0-D3(BJ)": 1.39, "r²SCAN-D4": 1.45, "B2GP-PLYP-D3(BJ)": 1.37, "CCSD(T)": 1.37}, {"member": "e⁻ + SiBr4 → SiBr3⁻ + Br (X = Br)", "ωB97M-V": 0.54, "PBE0-D3(BJ)": 0.69, "r²SCAN-D4": 0.75, "B2GP-PLYP-D3(BJ)": 0.67, "CCSD(T)": 0.62}, {"member": "e⁻ + SiBr3I → SiBr3⁻ + I (X = I)", "ωB97M-V": -0.27, "PBE0-D3(BJ)": -0.07, "r²SCAN-D4": -0.08, "B2GP-PLYP-D3(BJ)": -0.1, "CCSD(T)": -0.2}], "agreement": {"margin": 0.05, "all methods": {"on_each_member's_sign": {"agree": 6, "disagree": 0}, "on_each_pair's_order": {"agree": 12, "disagree": 1, "too_close_to_tell": 2}}, "PBE0-D3(BJ) against ωB97M-V": {"on_each_member's_sign": {"agree": 6, "disagree": 0}, "on_each_pair's_order": {"agree": 13, "disagree": 0, "too_close_to_tell": 2}, "mean_difference": 0.0467, "mean_absolute_difference_as_percent_of_the_mean_size": 7.5, "mean_absolute_difference_in_changes_between_members_as_percent_of_their_mean_size": 10.0}, "r²SCAN-D4 against ωB97M-V": {"on_each_member's_sign": {"agree": 6, "disagree": 0}, "on_each_pair's_order": {"agree": 12, "disagree": 1, "too_close_to_tell": 2}, "mean_difference": 0.0933, "mean_absolute_difference_as_percent_of_the_mean_size": 11.5, "mean_absolute_difference_in_changes_between_members_as_percent_of_their_mean_size": 9.7}, "B2GP-PLYP-D3(BJ) against ωB97M-V": {"on_each_member's_sign": {"agree": 6, "disagree": 0}, "on_each_pair's_order": {"agree": 13, "disagree": 0, "too_close_to_tell": 2}, "mean_difference": 0.0683, "mean_absolute_difference_as_percent_of_the_mean_size": 6.2, "mean_absolute_difference_in_changes_between_members_as_percent_of_their_mean_size": 5.7}, "CCSD(T) against ωB97M-V": {"on_each_member's_sign": {"agree": 6, "disagree": 0}, "on_each_pair's_order": {"agree": 14, "disagree": 0, "too_close_to_tell": 1}, "mean_difference": 0.0667, "mean_absolute_difference_as_percent_of_the_mean_size": 6.0, "mean_absolute_difference_in_changes_between_members_as_percent_of_their_mean_size": 3.2}}}]}